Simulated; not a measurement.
{"formula": "Y(OH)2F", "space_group": "P2_1/m", "property": "spin–orbit splittings at the band edges", "method": {"name": "r²SCAN with spin–orbit coupling", "program": "dft", "known_error": "In our tests on 11 semiconductors with no atom heavier than tellurium, r²SCAN's split-off energies were typically 5% under the measured ones (in Carrier and Wei, arXiv:cond-mat/0403409), while its gaps are usually too narrow, and its spin splittings have had only one test against measurement (Sakano et al., arXiv:1205.3005)."}, "notes": ["The bands, and so the gap, were made self-consistent with spin–orbit coupling, with no atom moved.", "The crystal has an inversion, which with time reversal keeps every level twofold, so no band's spins are split.", "The remaining notes are on the crystal's structure and ground state.", "The gap in r²SCAN is typically 20 to 30% too narrow, by our tests."], "structure": {"cell": {"a": 6.06, "b": 3.553, "c": 6.083, "beta": 118.7}, "sites": [["Y", "2e", 0.1734, 0.25, 0.3321], ["O", "2e", 0.1064, 0.25, 0.9115], ["O", "2e", 0.5798, 0.25, 0.6887], ["H", "2e", 0.2445, 0.25, 0.8757], ["H", "2e", 0.6082, 0.25, 0.8582], ["F", "2e", 0.8215, 0.25, 0.4024]], "relaxed_in": "r²SCAN", "starting_structure": "a calculated one, made by putting other elements into a structure from the Materials Project or the Crystallography Open Database and relaxing it with the learned potential PET-OMat"}, "values": {"r²SCAN_gap_without_the_coupling_eV": 5.3, "r²SCAN_gap_with_the_coupling_eV": 5.3, "valence_top_at": "Γ", "conduction_bottom_at": "Γ", "valence_spin_splitting_meV": 0, "valence_spin_splitting_coefficient_α_eV_Å": 0, "conduction_spin_splitting_meV": 0, "conduction_spin_splitting_coefficient_α_eV_Å": 0}, "ground_state": {"method": "r²SCAN", "program": "dft", "energy_above_hull_meV_per_atom": 0, "magnetic_order": "none"}, "notes_on_the_results": {"notes": ["Without the coupling, neither edge is a threefold level that lies clear of the other bands, so no split-off energy is given."]}, "run_times": {"this_property": ["r²SCAN+SOC single point with band energies (12 atoms, 96 k-points, with a search for the band edges over many further k-points): 8 s on 16 vCPUs (AMD EPYC)."]}}